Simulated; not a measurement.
{"formula": "Ce2Rh3Bi5", "space_group": "Cmc2_1", "property": "Bader charges", "method": {"name": "r²SCAN, with Bader's analysis of the density", "program": "our DFT code", "known_error": "In our tests on over 100 crystals, our DFT code's and VASP's mean charges of an element differed by 0.01 e in the median, and by about 0.3 e at most, in perchlorates, where our DFT code's match a calculation with all the electrons."}, "notes": ["Sites are numbered by element in the order of the structure's list, and are given only where an element's atoms differ by 0.05 e or more.", "A Bader charge is not an oxidation state: in a salt it's usually smaller, and in an alloy it also counts how the atoms share the space.", "Our own script averages the atoms' charges, and gives any maximum of the density on a bond between two like atoms of a non-metal or metalloid to those atoms.", "Electrons between the atoms, as in an electride, count as an atom's unless the density has a maximum there.", "The values leave out spin–orbit coupling.", "The remaining notes are on the crystal's structure and ground state.", "r²SCAN leaves the 4f electron of trivalent Ce at the Fermi level, which can make an insulator a metal. A partly filled 4f shell has several states in r²SCAN, and a calculation can end in one that is up to 0.1 eV per atom above the lowest.", "r²SCAN can give a metal moments that are too large, or that the real one lacks, and can choose the wrong order."], "caution": "The crystal's structure or ground state is in some doubt; see the notes after the results.", "values": {"mean_charges_e": {"Ce": 1.44, "Rh": -0.8, "Bi": -0.1}, "charges_of_unlike_sites_e": {"Rh1": -0.84, "Rh2": -0.67, "Rh3": -0.89, "Bi1": -0.25, "Bi2": 0.03, "Bi3": -0.1, "Bi4": 0.07, "Bi5": -0.23}, "mean_basin_volumes_Å3": {"Ce": 22.1, "Rh": 21.8, "Bi": 26.9}}, "structure": {"cell": {"a": 4.706, "b": 27.276, "c": 7.608}, "sites": [["Ce", "4a", 0, 0.0255, 0], ["Ce", "4a", 0, 0.3327, 0.0317], ["Rh", "4a", 0, 0.1, 0.7583], ["Rh", "4a", 0, 0.2742, 0.5569], ["Rh", "4a", 0, 0.4479, 0.7895], ["Bi", "4a", 0, 0.0955, 0.376], ["Bi", "4a", 0, 0.2021, 0.8319], ["Bi", "4a", 0, 0.2145, 0.2589], ["Bi", "4a", 0, 0.379, 0.5073], ["Bi", "4a", 0, 0.4555, 0.1678]], "relaxed_in": "r²SCAN", "starting_structure": "a calculated one from the Materials Project"}, "ground_state": {"method": "r²SCAN", "program": "our DFT code", "energy_above_hull_meV_per_atom": 58, "magnetic_order": "ferrimagnetic", "kind_of_order_is_decided_in_this_method": false}, "notes_on_the_results": {"notes": ["The remaining notes are on the crystal's structure and ground state.", "The magnetic order is undecided, since the lowest states are too close to rank with confidence."]}, "run_times": {"this_property": ["Our DFT code, r²SCAN single point with Bader charges, with its SCF unconverged (20 atoms, 288 k-points, spin-polarised): 18 min on 16 vCPUs (AMD EPYC).", "Our DFT code, r²SCAN single point with Bader charges (20 atoms, 288 k-points, spin-polarised): 19 min on 32 vCPUs (AMD EPYC).", "Together these used 15 vCPU-hours."]}}